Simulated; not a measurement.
{"material": "amorphous Co₈₂Zr₇B₆Fe₅", "nominal_atomic_percent": {"B": 6.0, "Co": 82.0, "Fe": 5.0, "Zr": 7.0}, "how_its_cells_were_made": "The learned potential PET-OMat-S 1.0 cooled 4 melts of about 100 atoms (starting temperature 2500 to 2900 K) at 68 to 81 K/ps, with its pressure corrected to DFT's, to 45% of their starting temperature, and then to 300 K in a few ps. VASP, in r²SCAN at one k-point, with collinear spin from a ferromagnetic start, then relaxed each glass's atoms and volume at 0 K. So fast a quench leaves more disorder than a real glass has, and the composition may really crystallise or unmix.", "cell": "Number 4 of 4. One cell's values scatter about the glass's.", "atoms_in_the_cell": {"B": 6, "Co": 82, "Fe": 5, "Zr": 7}, "structure": {"method": "A learned potential's quench, relaxed in r²SCAN by VASP.", "cubic_cell_side_angstrom": 10.467, "positions_angstrom": {"B": [[2.0, 7.26, 7.98], [8.36, 3.92, 0.75], [8.18, 1.42, 1.98], [5.21, 3.79, 8.89], [7.49, 9.82, 7.29], [4.6, 1.75, 6.87]], "Co": [[7.75, 6.91, 9.98], [0.58, 0.5, 5.02], [0.72, 10.32, 0.68], [1.7, 0.41, 3.09], [8.99, 4.78, 9.51], [1.94, 5.17, 7.58], [8.07, 8.1, 1.73], [10.26, 8.79, 5.05], [8.8, 5.78, 1.32], [5.14, 7.33, 9.71], [5.4, 5.73, 3.35], [3.04, 0.24, 1.12], [3.6, 7.05, 3.78], [6.7, 9.11, 0.11], [8.8, 10.28, 0.65], [1.53, 1.99, 10.34], [8.52, 3.34, 2.67], [4.95, 5.09, 10.38], [5.7, 1.86, 8.62], [3.87, 4.7, 5.12], [6.94, 3.52, 9.91], [10.25, 0.55, 9.1], [0.83, 4.5, 9.6], [6.53, 4.31, 1.74], [10.23, 5.1, 3.26], [6.64, 3.94, 4.39], [0.37, 2.88, 3.68], [4.43, 8.43, 1.14], [2.97, 3.03, 6.72], [10.21, 1.45, 2.04], [2.01, 8.94, 4.52], [2.09, 2.52, 2.08], [3.74, 6.2, 1.61], [9.96, 7.34, 2.84], [2.8, 6.42, 9.77], [8.66, 8.29, 6.53], [0.3, 6.74, 9.15], [4.3, 5.26, 7.77], [6.85, 1.25, 0.46], [0.26, 8.86, 7.89], [10.13, 4.72, 7.23], [2.89, 6.66, 5.97], [10.05, 8.17, 0.41], [0.93, 2.73, 8.22], [2.31, 8.96, 6.74], [5.59, 0.25, 4.35], [3.32, 0.6, 5.55], [8.72, 6.49, 7.83], [0.54, 6.94, 6.59], [9.15, 3.93, 4.97], [5.37, 0.01, 1.82], [4.28, 3.74, 2.91], [9.31, 6.32, 5.21], [4.34, 8.67, 5.36], [8.71, 8.86, 9.01], [0.29, 2.52, 6.04], [2.47, 2.66, 4.5], [8.18, 8.19, 4.12], [6.25, 6.68, 1.39], [0.8, 6.04, 1.07], [3.11, 3.74, 9.09], [3.24, 1.4, 8.57], [7.73, 4.87, 6.41], [5.88, 8.24, 3.29], [4.06, 7.55, 7.73], [4.9, 10.43, 9.99], [3.91, 1.42, 3.09], [7.65, 0.47, 8.93], [6.68, 1.13, 6.53], [9.94, 9.68, 2.8], [9.09, 2.18, 10.45], [7.41, 10.11, 2.73], [7.78, 5.9, 3.42], [4.93, 2.43, 4.96], [6.58, 5.44, 8.46], [1.22, 4.66, 5.38], [6.78, 9.25, 5.53], [1.18, 6.78, 4.27], [2.2, 4.91, 3.13], [6.33, 2.08, 2.81], [6.72, 7.97, 8.04], [9.32, 0.18, 6.92]], "Fe": [[3.82, 9.54, 3.26], [5.77, 3.62, 6.83], [1.42, 0.61, 7.29], [2.57, 4.39, 0.78], [0.06, 3.76, 1.26]], "Zr": [[4.51, 2.46, 0.55], [5.95, 6.65, 5.79], [4.97, 9.88, 7.52], [8.41, 1.29, 4.53], [1.87, 8.23, 1.91], [2.47, 9.24, 9.44], [8.49, 2.67, 7.73]]}}, "density": {"method": "The volume that VASP's r²SCAN gave after the learned potential's quench.", "known_error": "Against 31 measured amorphous metals it was 3% high on average, and its root-mean-square error in a change was 9%.", "g_per_cm3": 8.42}}